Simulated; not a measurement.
{"formula": "Sc2O3", "space_group": "Ia-3", "property": "point defect", "of": {"defect": "Sc vacancy", "site": ["Sc", "8a", 0, 0, 0]}, "method": {"name": "r²SCAN supercell at one k-point, searched from several starting structures in PBEsol, corrected for its size, and set against HSE06's band edges, with the energies of the states that are stable or nearly so from a larger supercell of 160 atoms", "program": "VASP 6.6.1, with our DFT code for the band edges and the permittivity, and pydefect 0.10.1 for the correction", "known_error": "This sort of defect wasn't checked systematically, but donors' levels deeper than 0.1 eV were 0.4 eV from measured ones on average, and anion vacancies' 0.6 eV, and localised holes were up to 0.8 eV too deep; formation energies were 0.5 eV off for Schottky and Frenkel pairs, nearly all in halides, and a like calculation of neutral oxygen vacancies was 0.8 eV off; those tests had no larger supercell."}, "notes": ["At a charge of −1 or above, the vacancy's holes can bond the anions around it in many ways. So further starting structures brought those anions together, or moved one towards the empty site. The most promising new structures, if any, were also relaxed in r²SCAN, and count where it finds them clearly lower. A still lower one isn't ruled out.", "The remaining notes are on the crystal's structure and ground state.", "The gap in r²SCAN is typically 20 to 30% too narrow, by our tests."], "caution": "Some of these results are doubtful; see the notes after them.", "values": {"host_band_gap_eV": 5.7, "stable_charges": null, "transition_levels": [{"charges": "-1/-2", "above_valence_band_eV": null, "below_conduction_band_eV": null}, {"charges": "-2/-3", "above_valence_band_eV": 1.71, "below_conduction_band_eV": 3.99, "kind": "hole localised at the defect"}], "formation_energy_with_fermi_level_at_valence_band_top_eV": {"+2": 4.59, "+1": 5.44, "0": 6.58, "-1": null, "-2": 8.95, "-3": 10.66}, "formation_energy_with_fermi_level_in_mid_gap_eV": 2.12, "growth_for_these_energies": {"favours_the_defect": "most", "chemical_potentials_from_elements_at_0_K_eV": {"Sc": -7.99}, "in_equilibrium_with": ["O₂ gas at 1000 K and 1 bar"]}, "opposite_growth": {"chemical_potentials_from_elements_at_0_K_eV": {"Sc": 0.0}, "in_equilibrium_with": ["elemental Sc"], "adds_to_formation_energy_eV": 7.99}, "unpaired_electrons": {"-2": 1, "-3": 0}, "capture_of_a_carrier": {"charge_before": -2, "captures": "electron", "zero_phonon_line_eV": 3.99, "relaxation_energy_eV": 1.13, "mean_phonon_energy_meV": 61, "huang_rhys_factor": 18.5, "classical_barrier_to_nonradiative_capture_eV": 1.81, "emission_peak_if_radiative_eV": 2.86, "emission_width_at_300_K_eV": 0.68}}, "structure": {"cell": {"a": 9.836}, "sites": [["Sc", "8a", 0, 0, 0], ["Sc", "24d", 0.2859, 0, 0.25], ["O", "48e", 0.0955, 0.1415, 0.6312]], "relaxed_in": "r²SCAN", "starting_structure": "a measured one from the Crystallography Open Database"}, "ground_state": {"method": "r²SCAN", "program": "our DFT code", "energy_above_hull_meV_per_atom": 0, "magnetic_order": "none"}, "notes_on_the_results": {"notes": ["Charges from +3 to −3 were calculated, in a supercell of 80 atoms whose images lie 9.8 Å apart. There, at one mean-value k-point, away from Γ, VASP relaxed 110 defect structures with PBEsol, and then, with r²SCAN, the best at each charge that the defect held. A relaxation stops, often at its first step in the second functional, once it is predicted to gain under 4 meV more in the first or 8 meV in the second, and that gain is counted. One that runs out of steps may have up to 50 meV left. The size correction (after Kumagai and Oba) uses a static permittivity of 15.6. Each of two sites of Sc had its own search through the charges. The numbers here are for the site Sc1, on which the defect costs least in r²SCAN, to within 0.1 eV, in mid-gap.", "Aligned by the mean electrostatic potential, HSE06's valence-band top lies 0.68 eV below r²SCAN's, and its conduction-band bottom 0.57 eV above r²SCAN's, whose gap is 4.45 eV with the supercell's settings. Unless it is said below, a deep level stays put while those edges move, so its depth changes by that edge's shift.", "With r²SCAN, VASP also relaxed the states that are stable or nearly so in a larger supercell, of 160 atoms whose images lie 13.9 Å apart, and corrected them likewise. That changed their energies by +0.11 eV at +2, +0.13 eV at +1, +0.10 eV at 0, +0.01 eV at −2, +0.04 eV at −2 with the hole trapped and +0.04 eV at −3. The results include those changes, while the structures, the relaxation that follows a capture and any other state's energy are the first cell's. Counting from the valence-band top, the first cell alone gave (+2/+1) at 0.82 eV; (+1/0) at 1.17 eV; (0/−2) unsettled at 1.22 eV; (−2/−3) at 1.70 eV. Not all of that is settled.", "The level (−1/−2) isn't given: a further hole may well be held like the one before it, but this method can't show how deeply. At the level (−2/−3) the hole is localised on a single O (one with 3 Sc neighbours). Its energy is taken from the orbital that it empties, in the distorted cell with that orbital filled, since r²SCAN would spread it out, and moves with the valence-band top from r²SCAN to HSE06.", "At a charge of −3, its 6 nearest O (at first 2.12 Å away) move about 0.25 Å outwards. At a charge of 0, with one unpaired electron and 56% of the atoms' spin on one O, one O atom nearby moves 1.4 Å towards the site, and then has 1 O at 1.38 Å. At a charge of +1, one O atom nearby moves 1.6 Å towards the site, and then has 2 O at 1.48 Å. At a charge of +2, with one unpaired electron and 65% of the atoms' spin on two O, one O atom nearby moves 2.1 Å, into the empty site, and then has 2 O at 1.42 to 1.45 Å. At a charge of −2 the defect has the localised hole. 71% of its orbital is on one O, with 6% on another O nearby. The first O's 3 bonds to Sc, of 1.98 to 2.08 Å, lengthen by 0.12 Å.", "At a charge of −2 the defect can capture an electron from the conduction-band bottom, which frees 3.99 eV. The atoms then move, by 1.6 amu^½ Å in mass-weighted distance, and give 1.13 eV to phonons, so the emission peaks at 2.86 eV. Of that relaxation, 0.35 eV is the correction for the cell's size, mostly for the ions' polarisation beyond it. The motion and its forces are only those within the cell. By the forces that set off that motion, the phonons' mean energy is 61 meV, and so the Huang–Rhys factor is 19. That makes the band 0.62 eV wide at half its height in the cold, and 0.68 eV at 300 K. The two states' parabolas cross 1.8 eV up, which is the classical barrier to capture without light. Any error in HSE06's gap passes into these energies. Stiff modes rule the phonons' mean energy, so the Huang–Rhys factor is a lower bound. In our tests in GaN, this method's emission peaks were 0.15 to 0.9 eV too low.", "The levels on the other site are only for information, and are from r²SCAN's energies in the first supercell, counted from HSE06's valence-band top. On Sc2 it costs 0.11 eV more in mid-gap, and has (+2/+1) at 0.95 eV; (+1/0) at 1.04 eV; (0/−2) at 1.60 eV; (−2/−3) at 1.84 eV.", "These further numbers aren't settled. States at a charge of +3 and −1 aren't counted, since this method can't put a further, loosely held hole on the same footing as the trapped first one. If they are counted, then by r²SCAN's own states, at +3, +2, +1, 0, −1, −2 and −3, without the trapped one, (+3/+2) lies 0.26 eV above the valence-band top, the metastable (−1/−2) lies 1.24 eV above the valence-band top and (0/−2) lies 1.34 eV above the valence-band top.", "A separate search, for the crystal's neutral vacancies, which our DFT code relaxed from a learned potential's guesses, found this defect lower without the larger supercell, with a formation energy at the valence-band top of 5.58 eV at a charge of 0, though perhaps on another site. So a stable charge or a level may be missing or wrong here. By this method a hole also traps itself in the perfect crystal, by 0.44 eV, so no more than the rest of its depth binds it to the defect. Whether a charge more positive than −1 is stable isn't known, since that turns on an energy that this method can't give.", "These numbers aren't settled, and are only for information. The charges that came out stable are +2, +1, 0, −2 and −3. With the Fermi level at the valence-band top, the formation energy came out at 8.70 eV or less at a charge of −1. A bound isn't a run's energy, but that of the next charge with a weakly bound carrier added. Counted from the valence-band top, the runs put the level (+2/+1) at 0.85 eV, the level (+1/0) at 1.14 eV and the level (0/−2) at 1.19 eV.", "O₂ is taken as no richer than at 1000 K and 1 bar, and all else is at 0 K. With the Fermi level less than 2.14 eV below the conduction-band bottom its energy is below zero, so it would form until it had pushed the Fermi level back.", "The size correction reaches 1.7 eV in the first supercell, so the energy at a charge of −3 is less sure. Only the nearest neighbours are listed, so longer bonds may be left out. An element's sites are numbered in the order in which the structure lists them. HSE06 often makes so wide a gap too narrow, by a few tenths of an eV or, in the widest, by over 2 eV, so levels may lie further from one edge or both than is given, and one just inside the true gap may be missed. The edges' error also passes into the formation energies of charged states, and of those with a shallow or localised carrier.", "The remaining notes are on the crystal's structure and ground state.", "Only estimates put some other structures of this formula higher, so one may still be lower. They rest partly on a stored DFT result in ABINIT's r²SCAN, shifted by a fit to the scale of our DFT code's r²SCAN, and partly on a structure that a learned potential relaxed, and DFT didn't."]}, "run_times": {"this_property": ["Our DFT code, r²SCAN single point (40 atoms, 3×3×3 k-mesh): 9 s on 4 vCPUs (AMD EPYC).", "Our DFT code, HSE06 single point with band energies (40 atoms, 3×3×3 k-mesh, bands at 3 k-points): 2.1 min on 16 vCPUs (AMD EPYC).", "Our DFT code, r²SCAN single point with band energies (40 atoms, 4×4×4 k-mesh, bands at 4 k-points): 6 s on 16 vCPUs (AMD EPYC).", "Our DFT code, r²SCAN DFPT Γ-point phonons, permittivity and Born charges with their ground state (40 atoms, 3×3×3 k-mesh, further k-points of its own for the field's response): 77 s on 16 vCPUs (AMD EPYC).", "pydefect, finite-size charge corrections, 139 runs: 2 to 5 s each on 4 vCPUs, summing to 5.4 min.", "Its runs, timed or not, include those on the perfect crystal, and any on an element, but not those behind its hull of competing phases."]}}